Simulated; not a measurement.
{"formula": "FeF2", "space_group": "P4_2/mnm", "property": "the elastic constants, and the bulk, shear and Young's moduli", "method": {"name": "small strains, starting from the crystal as relaxed in vdW-DF3-opt2", "program": "VASP 6.6.1", "run_in": "vdW-DF3-opt2", "as_run": ["VASP strained the relaxed crystal, in vdW-DF3-opt2."], "in_general": "The cell is strained slightly along each independent direction, its atoms are relaxed, and the elastic constants are read from the stresses, in the ground state's own method and magnetic order. The moduli are Hill's means for a dense polycrystal at 0 K. They say how a perfect crystal gives at first, and nothing of when it yields or breaks. Our DFT code, VASP or ABINIT gives the forces and stresses, and our own scripts fit the constants to them. Outside our DFT code they also relax the atoms, and they correct VASP's stress for its cutoff."}, "notes": ["VASP strained the relaxed crystal, in vdW-DF3-opt2."], "caution": "Some of these results are doubtful; see the notes after them.", "structure": {"cell": {"a": 4.657, "c": 3.337}, "sites": [["Fe", "2a", 0, 0, 0], ["F", "4f", 0.3003, 0.3003, 0]], "relaxed_in": "vdW-DF3-opt2", "starting_structure": "a measured one from the Crystallography Open Database"}, "values": {"bulk_modulus_in_GPa": 104, "shear_modulus_in_GPa": 31, "Young's_modulus_in_GPa": 86}, "notes_on_the_results": {"notes": ["Elastic constants in GPa (atoms relaxed under strains of about 1%, x along a and y in the plane of a and b): C₁₁ = 117, C₁₂ = 95.8, C₁₃ = 88.1, C₃₃ = 171, C₄₄ = 33.6, C₆₆ = 75.4.", "A polycrystal, by Hill's mean: bulk modulus 104 GPa, shear modulus 31.4 GPa, Young's modulus 85.6 GPa, Poisson's ratio 0.36. The crystal is so anisotropic that the mean is only a rough guide, since Reuss's and Voigt's bounds put the shear modulus between 25.4 and 37.4 GPa."]}, "run_times": {"this_calculation": ["The learned potential PET-OMat, finite-difference Hessian to precondition DFT's relaxation, 5 runs (6 atoms): 8 to 10 s each on 4 vCPUs (AMD EPYC), summing to 45 s.", "VASP, vdW-DF3-opt2 relaxation in a fixed cell for the elastic constants, 5 runs (6 atoms, 4,500 k-points, spin-polarised, 3 steps): 9.5 min to 2.2 h each on 16 vCPUs, summing to 4.8 h.", "Together these used 76 vCPU-hours."]}}